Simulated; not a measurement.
{"formula": "BaPdS2", "space_group": "Cmcm", "property": "point defect", "of": {"defect": "K on Ba's site"}, "method": {"name": "r²SCAN+rVV10 supercell at one k-point, searched from several starting structures in PBEsol, corrected for its size, and set against HSE06's band edges", "program": "VASP 6.6.1, with our DFT code for the band edges and the permittivity, and pydefect 0.10.1 for the correction", "known_error": "Twenty-four acceptors' levels were 0.26 eV from measured ones on average, and mostly too deep; formation energies were 0.5 eV off for Schottky and Frenkel pairs, nearly all in halides, and a like calculation of neutral oxygen vacancies was 0.8 eV off."}, "notes": ["Charges from +1 to −1 were calculated, in a supercell of 48 atoms whose images lie 10.7 Å apart. There, at one mean-value k-point, away from Γ, VASP relaxed eight defect structures with PBEsol, and then, with r²SCAN+rVV10, the best at each charge that the defect held. A relaxation stops, often at its first step in the second functional, once it is predicted to gain under 4 meV more in the first or 8 meV in the second, and that gain is counted. One that runs out of steps may have up to 50 meV left. The size correction (after Kumagai and Oba) uses a static permittivity of 10 to 27 by axis, from our DFT code's perturbation theory with r²SCAN. That functional gives this crystal a direct gap of only 0.32 eV, so the permittivity is a rough one, from a coarse k-mesh that avoids the points of high symmetry.", "This method can miss carriers that trap themselves on low-spin Co in its oxides, so it may miss one on Pd here, and a shallow level may in truth be deep.", "Only the nearest neighbours are listed, so longer bonds may be left out."], "caution": "The crystal's structure or ground state is in some doubt; see the notes after the results.", "values": {"host_band_gap_eV": 1.19, "stable_charges": [0, -1], "transition_levels": [{"charges": "0/-1", "above_valence_band_eV": 0.04, "below_conduction_band_eV": 1.15, "kind": "shallow acceptor"}], "formation_energy_with_fermi_level_at_valence_band_top_eV": {"0": 0.93, "-1": 0.97}, "formation_energy_with_fermi_level_in_mid_gap_eV": 0.38, "growth_for_these_energies": {"favours_the_defect": "most", "chemical_potentials_from_elements_at_0_K_eV": {"K": -2.15, "Ba": -4.57}, "in_equilibrium_with": ["the phases into which the crystal would decompose, in its place", "solid BaS from the Materials Project", "solid PdS from the Materials Project", "solid BaPd₂S₄ from the Materials Project", "solid K₂Pd₃S₄ from the Materials Project"]}}, "structure": {"cell": {"a": 6.782, "b": 10.663, "c": 5.6}, "sites": [["Ba", "4c", 0, 0.3496, 0.25], ["Pd", "4a", 0, 0, 0], ["S", "8g", 0.2374, 0.0965, 0.25]], "relaxed_in": "r²SCAN+rVV10", "starting_structure": "a calculated one from the Materials Project"}, "ground_state": {"method": "r²SCAN+rVV10", "program": "our DFT code", "energy_above_hull_meV_per_atom": 15, "magnetic_order": "none"}, "notes_on_the_results": {"notes": ["Aligned by the mean electrostatic potential, HSE06's valence-band top lies 0.67 eV below r²SCAN+rVV10's, and its conduction-band bottom 0.24 eV above r²SCAN+rVV10's, whose gap is 0.28 eV with the supercell's settings. Unless it is said below, a deep level stays put while those edges move, so its depth changes by that edge's shift.", "The level (0/−1) is shallow: no deeper state of its hole was found by a search that began in PBEsol, and a hydrogen-like model with a calculated band mass of 1.1 free-electron masses binds it by roughly 0.042 eV.", "At a charge of −1, it has 8 S at 3.13 to 3.44 Å, where Ba had 8 S at 3.14 to 3.37 Å.", "These energies put the crystal 15 meV per atom above its competing phases of other formulas, which is within the functional's error, so it is taken as level with them, which narrows the chemical potentials' range or fixes them.", "With the Fermi level less than 0.22 eV below the conduction-band bottom its energy is below zero, so it would form until it had pushed the Fermi level back.", "The remaining notes are on the crystal's structure and ground state.", "In r²SCAN+rVV10, a gap as narrow as this crystal's is often half the real one, or less."]}, "run_times": {"this_property": ["Our DFT code, r²SCAN single point, 2 runs (8 atoms): 9 s (48 k-points) and 11 s (192 k-points) on 4 vCPUs (AMD EPYC).", "Our DFT code, r²SCAN single point with band energies, 3 runs (8 atoms): from 6 s (105 k-points, bands at 4 k-points) to 20 s (120 k-points, bands at 108 k-points) on 4 vCPUs (AMD EPYC), summing to 37 s.", "Our DFT code, HSE06 single point with band energies (8 atoms, 105 k-points, bands at 1 k-point): 78 s on 16 vCPUs (AMD EPYC).", "Our DFT code, r²SCAN DFPT permittivity and Born charges with their ground state (8 atoms, 48 k-points): 3.3 min on 4 vCPUs (AMD EPYC).", "Our DFT code, r²SCAN DFPT Γ-point phonons with their ground state (8 atoms, 48 k-points): 5.0 min on 16 vCPUs (AMD EPYC).", "pydefect, finite-size charge corrections, 7 runs: 2 s each on 4 vCPUs (Intel Xeon), summing to 14 s.", "Its runs, timed or not, include those on the perfect crystal, and any on an element, but not those behind its hull of competing phases."]}}